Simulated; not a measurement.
{"formula": "Ba2TmNbO6", "space_group": "Fm-3m", "property": "Raman spectrum", "method": {"name": "harmonic modes at Γ, from force constants, Born charges and Raman tensors by perturbation theory in r²SCAN, with Placzek's formula for a powder's areas at 532 nm and 300 K, off resonance", "program": "Our DFT code, with our own scripts for the modes, their symmetries and their areas", "known_error": "In our tests on 40 insulators, half of 110 measured Raman lines were met within 1.4%, and nine in ten within 7%; none of those crystals had an imaginary mode at Γ."}, "notes": ["Strongest means of largest area. Widths aren't calculated, and a narrow line may stand taller.", "Only a few kinds of bond are examined in naming a mode's motion, so it may also stretch others.", "Our tests of these vibrations against measurement had no crystal with a partly filled 4f shell in the core.", "The remaining notes are on the crystal's structure and ground state.", "Tm is calculated as trivalent, with its 4f electrons held in the core, so their moment and levels are left out. Its PAW file is pslibrary's, regenerated with an added f projector that was set by agreement with VASP.", "Tm's empty 4f level may really lie below the conduction band, and narrow the gap.", "The gap in r²SCAN is usually too narrow, unless a real 4f level lies inside it."], "caution": "Some of these results are doubtful; see the notes after them.", "structure": {"cell": {"a": 8.396}, "sites": [["Ba", "8c", 0.25, 0.25, 0.25], ["Tm", "4a", 0, 0, 0], ["Nb", "4b", 0.5, 0.5, 0.5], ["O", "24e", 0.2622, 0, 0]], "relaxed_in": "r²SCAN", "starting_structure": "a calculated one from the Materials Project"}, "values": {"lines_allowed_by_symmetry": 4, "strongest_line_cm-1": null, "strongest_line_percent_of_area": null, "strongest_line_efficiency_1e-9_per_cm_per_sr": null, "total_efficiency_1e-9_per_cm_per_sr": null, "lines": [{"frequency_cm-1": 99, "symmetry": "T2g", "area_percent_of_strongest": null, "kinetic_energy_and_motion": "Ba 99%"}, {"frequency_cm-1": 381, "symmetry": "T2g", "area_percent_of_strongest": null, "kinetic_energy_and_motion": "O 99%"}, {"frequency_cm-1": 553, "symmetry": "Eg", "area_percent_of_strongest": null, "kinetic_energy_and_motion": "O 100%; stretches Nb–O"}, {"frequency_cm-1": 810, "symmetry": "A1g", "area_percent_of_strongest": null, "kinetic_energy_and_motion": "O 100%; stretches Nb–O"}], "optical_modes_by_where_symmetry_allows_them": {"Raman": "A1g + Eg + 2T2g", "infrared": "4T1u", "neither Raman nor infrared": "T1g + T2u"}, "mean_electronic_permittivity": 4.44}, "ground_state": {"method": "r²SCAN", "program": "our DFT code", "energy_above_hull_meV_per_atom": 0, "magnetic_order_without_4f_moments": "none"}, "repeats": [{"of": "the Raman spectrum", "report": ["Where the record gives no value, any figure that this repeat has for it isn't a value either.", "The force constants were calculated again, by displacements in VASP with r²SCAN, on the first calculation's structure, with no atom relaxed again. The highest mode lies at 814 cm⁻¹. The lowest lies at 41i.", "The f projector that our DFT code uses for Tm was set by agreement with VASP, so the two codes aren't wholly independent here."]}], "notes_on_the_results": {"notes": ["By the unsettled areas, the line of largest area, at 810 cm⁻¹ and of symmetry A1g, has an efficiency of 101 × 10⁻⁹ per cm and steradian, and 39% of the area of all the lines. Together, they have 255 × 10⁻⁹ per cm and steradian.", "The line at 99 cm⁻¹ is 90% as strong as the strongest, so a small error could make them change places.", "No strongest line or area counts as a value, since the structure is unstable as calculated.", "In the vibration at 810 cm⁻¹, with the largest move of an atom taken as 0.1 Å, the first-order changes of length include +0.10 Å for Nb–O (2.00 Å long) and −0.10 Å for Tm–O (2.20 Å long).", "An imaginary frequency means that in r²SCAN the crystal would distort along that vibration. Moving the atoms along the vibration at 38i cm⁻¹ would lower the space group to I4/m, R-3 or C2/m, or further, depending on how its components are combined.", "An imaginary mode, T1g at 38i cm⁻¹, isn't Raman-active, and so isn't among the lines.", "Its harmonic spectrum, by frozen waves, has a mode of 39i cm⁻¹ at Γ, so the crystal may distort at 0 K, and all of this is for the undistorted structure."]}, "run_times": {"this_property": ["Our DFT code, r²SCAN DFPT Γ-point phonons, permittivity and Born charges with their ground state (10 atoms, 4×4×4 k-mesh, 4×4×4 k-mesh for the field's response in a reduced basis, 8×8×8 k-mesh for the sum of the electric susceptibility): 3.4 min on 4 vCPUs (AMD EPYC).", "Our DFT code, r²SCAN DFPT Raman tensors and χ⁽²⁾ with their ground state (10 atoms, 3×3×3 k-mesh, 6×6×6 k-mesh for the field's response in a reduced basis): 6.6 min on 16 vCPUs (Intel Xeon).", "Together these used 2.0 vCPU-hours."]}}